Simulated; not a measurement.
{"formula": "TlZnInCl6", "space_group": "P312", "property": "effective masses", "method": {"name": "r²SCAN+rVV10 without spin–orbit coupling or phonons, as the bare bands' conductivity masses, averaged over each edge's carriers at 300 K", "program": "The DFT code and BoltzTraP2 26.3.1", "known_error": "In our tests against HSE06 with spin–orbit coupling, r²SCAN's mean masses were 8% off for the electrons of 12 semiconductors and 13% off for the holes of nine, which were mostly too light."}, "notes": ["A carrier's mass is the harmonic mean over directions.", "The distance to the next band is the least at one k-point, among the states within 0.1 eV of the edge.", "Spin–orbit coupling on its heavy atoms can change the masses markedly.", "Coordinates of k are in the reciprocal axes of the conventional cell.", "The remaining notes are on the crystal's structure and ground state.", "Without spin–orbit coupling, the gap in r²SCAN+rVV10 of a halide of Tl or Pb is typically about 10% too narrow.", "With spin–orbit coupling a gap in r²SCAN+rVV10 is usually too narrow, so it needn't be nearer the real one than the gap without."], "caution": "Some of these results are doubtful; see the notes after them.", "structure": {"cell": {"a": 6.445, "c": 6.986}, "sites": [["Tl", "1a", 0, 0, 0], ["Zn", "1d", "1/3", "2/3", 0.5], ["In", "1f", "2/3", "1/3", 0.5], ["Cl", "6l", 0.0078, 0.3734, 0.7046]], "relaxed_in": "r²SCAN+rVV10", "starting_structure": "a calculated one from the Alexandria database"}, "values": {"electron_mass_mₑ": 1.6, "electron_masses_by_direction_mₑ": {"in the ab plane": 2.1, "along c": 1.1}, "electron_density_of_states_mass_mₑ": 2.9, "effective_density_of_conduction_states_at_300_K_per_cm3": 1.2e+20, "conduction_bottom_at": "near k = (0.65, −0.32, 0.33)", "distance_to_the_next_conduction_band_eV": 0.91, "hole_mass_mₑ": 0.83, "hole_masses_by_direction_mₑ": {"in the ab plane": 1.2, "along c": 0.51}, "hole_density_of_states_mass_mₑ": 1.4, "effective_density_of_valence_states_at_300_K_per_cm3": 4e+19, "valence_top_at": "near k = (0.64, −0.32, 0.19)", "distance_to_the_next_valence_band_eV": 0.84}, "ground_state": {"method": "r²SCAN+rVV10", "program": "dft", "energy_above_hull_meV_per_atom": 27, "magnetic_order": "none"}, "notes_on_the_results": {"notes": ["HSE06 puts the conduction bottom at A, so the electrons' masses may differ from these."]}, "run_times": {"this_property": ["r²SCAN+rVV10 single point with band energies, 2 runs (9 atoms, 4×4×4 k-mesh): 10 s (bands at 2 k-points) and 18 s (bands at 40 k-points) on 4 vCPUs (Intel Xeon).", "r²SCAN+rVV10 single point with band energies, 4 runs (9 atoms, 4×4×4 k-mesh): from 10 s (bands at 205 k-points) to 23 s (bands at 320 k-points) on 16 vCPUs (Intel Xeon), summing to 64 s.", "BoltzTraP2, band interpolation and Boltzmann transport (9 atoms, 2 bands, 432 irreducible k-points): 4 s on 4 vCPUs (AMD EPYC).", "Together these used 19 vCPU-minutes."]}}